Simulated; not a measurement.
{"property": "core-level binding energies and their shifts (XPS)", "molecule": "HNO3", "molecule_name": "nitric acid", "structure_from": "One conformer of a single free molecule, which r²SCAN+rVV10 in our DFT code relaxed from the learned potential OrbMol's. Some such vapours are largely dimers, and some of these compounds may never have been made.", "definition": "A binding energy is the energy that takes one electron out of that atom's core shell, with the other electrons relaxed and the nuclei held, as in the main line of an X-ray photoelectron spectrum (XPS). It counts from the vacuum level. A shift is this line less the other, so that a positive one is a higher binding energy. Its initial-state part is the change in the depth of the shell's Kohn–Sham level without a hole, and its final-state part is the rest, which is negative where the hole is better screened. Satellites, multiplets and vibrations are left out.", "method": "Plane-wave PAW DFT in VASP 6.6.1, in r²SCAN, HSE06, RPBE and PBEsol, all on that one structure, with a cutoff of 450 eV, real-space projectors, Gaussian smearing of 0.05 eV and a cube 13 Å wide, with the Coulomb kernel cut off. The PAW files are O, N_GW and H. Each energy is the difference of two self-consistent total energies, with and without the hole (ΔSCF). The hole is spherical and has no spin, and the rest of the core is frozen. The runs have no spin. The electron leaves the molecule. With a hole the bands' fillings are held, with few or no empty bands, so VASP's warnings of too few bands and of their order are expected. The energy is minimised until a step gains under 3 meV, or for at most 40 steps (twice, if those still gain over 30), in PBEsol from the ground state's orbitals, and then in each other functional from the last one's. That aims at the state which grows out of the ground state, though where the hole pulls an empty level down, electrons can drift into it. Charges are Bader's, from critic2, and count the hole's own. They're only a rough guide to a shift, since a hole makes its atom's basin swell, and the border between two atoms of one element moves easily.", "scale": "The calculation gives only differences, so each functional is made to match one measured line of each element, which no shift depends on: O 1s at 539.9 eV in H2O gas (as given by Ozaki et al., 2016); N 1s at 405.52 eV in NH3 gas (as given by Jana and Herbert, 2023).", "known_errors": "Our lab check was on free molecules. r²SCAN missed 90 measured shifts between two gases or two atoms of one by 0.14 eV on average, or 7% of their mean size (HSE06 by 0.16 eV, RPBE by 0.21 eV and PBEsol by 0.17 eV), and by 0.8 at most, and had the right sign in 86 of the 86 of 0.2 eV or more. That met our own marks. On the molecules by which we chose the PAW files, r²SCAN's shifts differed on average from those of all-electron PySCF, whose whole core relaxes, by 0.03 eV for O (2%; 8 molecules; 0.05 eV in the final-state part alone) and 0.04 eV for N (1%; 8 molecules; 0.02 eV in the final-state part alone). A line also depends on its structure: bonds 0.02 Å shorter moved one molecule's Hf 4f by 0.22 eV.", "second_code": "PySCF repeated the shifts on the same structures, also with a spherical hole that has no spin, but always in the line's own shell, and with the whole core relaxed. Its r²SCAN has all electrons, scalar relativity (X2C), and Dyall's triple-zeta basis, with its core functions on the hole's atom. That missed 84 of our check's measured shifts by 0.14 eV on average, or 7%, where VASP's r²SCAN missed them by 0.13. Its CCSD(T) correlates the valence of a Hartree–Fock state, in which our own script holds the hole as a fixed potential. It has no relativity, and def2-TZVP, which is uncontracted on the hole's atom. That missed 59 of our check's measured shifts by 0.07 eV on average, or 3%, where VASP's r²SCAN missed them by 0.10.", "lines": [{"line": "O 1s", "atom": "O1", "which_is": "O bonded to N", "atoms_like_it_with_itself": 2, "bond_lengths_ang": {"N": [1.21]}, "binding_energy_eV": {"r²SCAN": 540.56, "HSE06": 540.56, "RPBE": 540.37, "PBEsol": 540.56}, "shifts": [{"from": "free H2O's O bonded to 2 H", "eV": {"r²SCAN": 0.66, "HSE06": 0.66, "RPBE": 0.47, "PBEsol": 0.66}, "initial-state_part_in_r²SCAN_eV": 1.95, "final-state_part_in_r²SCAN_eV": -1.29}], "that_shift_in_PySCF": {"eV": {"r²SCAN": 0.61, "CCSD(T)": 0.63}}, "in_r²SCAN": {"bader_charge_without_and_with_the_hole_e": [-0.43, -0.26]}}, {"line": "N 1s", "atom": "N2", "which_is": "N bonded to 3 O", "atoms_like_it_with_itself": 1, "bond_lengths_ang": {"O": [1.19, 1.21, 1.42]}, "binding_energy_eV": {"r²SCAN": 414.41, "HSE06": 414.79, "RPBE": 413.99, "PBEsol": 414.21}, "shifts": [{"from": "free NH3's N bonded to 3 H", "eV": {"r²SCAN": 8.89, "HSE06": 9.27, "RPBE": 8.47, "PBEsol": 8.69}, "initial-state_part_in_r²SCAN_eV": 9.18, "final-state_part_in_r²SCAN_eV": -0.29}], "that_shift_in_PySCF": {"eV": {"r²SCAN": 8.83, "CCSD(T)": 8.99}}, "in_r²SCAN": {"bader_charge_without_and_with_the_hole_e": [0.89, 0.31]}}, {"line": "O 1s", "atom": "O3", "which_is": "O bonded to H and N", "atoms_like_it_with_itself": 1, "bond_lengths_ang": {"H": [0.97], "N": [1.42]}, "binding_energy_eV": {"r²SCAN": 541.17, "HSE06": 541.3, "RPBE": 540.98, "PBEsol": 541.12}, "shifts": [{"from": "free H2O's O bonded to 2 H", "eV": {"r²SCAN": 1.27, "HSE06": 1.4, "RPBE": 1.08, "PBEsol": 1.22}, "initial-state_part_in_r²SCAN_eV": 2.67, "final-state_part_in_r²SCAN_eV": -1.4}], "that_shift_in_PySCF": {"eV": {"r²SCAN": 1.28, "CCSD(T)": 1.42}}, "in_r²SCAN": {"bader_charge_without_and_with_the_hole_e": [-0.74, null]}}], "agreement_of_the_functionals": {"shifts_whose_sign_they_agree_on": 3, "shifts_whose_sign_they_disagree_on": 0, "their_mean_span": "0.44 eV, or 12% of the shifts' mean size"}, "structure": {"about": "In Å. The atoms with lines are numbered.", "atoms": ["O1 0.00 0.00 0.00", "N2 0.69 0.98 0.12", "O3 2.08 0.73 0.25", "O 0.41 2.14 0.14", "H 2.13 -0.24 0.21"]}, "run_times": ["a molecule's ground state and core hole in PySCF, in r²SCAN, 3 runs (5 atoms): 39 to 55 s each on 16 vCPUs (AMD EPYC, Intel Xeon).", "a molecule's ground state and core hole in PySCF, in CCSD(T), 3 runs (5 atoms): 64 to 97 s each on 16 vCPUs (AMD EPYC)."]}